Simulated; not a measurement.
{"formula": "C12H12BiBr3N2", "space_group": "P-1", "property": "refractive index and optical absorption", "method": {"name": "r²SCAN with spin–orbit coupling, by independent particles, with the shift that would give HSE06's gap without the coupling, and without excitons, local fields or phonons", "program": "dft", "known_error": "In our tests it missed 15 measured gaps of compounds of Tl, Pb or Bi by 0.4 eV on average, mostly too low, and eight refractive indices were 4% too high."}, "notes": ["Each transition is smeared by 0.1 eV, which limits how well an onset is placed.", "Local fields would lower the index and the absorption most for light polarised perpendicular to its chains.", "The remaining notes are on the crystal's structure and ground state.", "Without spin–orbit coupling, the gap in r²SCAN+rVV10 of a compound of Pb, Bi or Po can be far wider than the real one, as it is in PbTe and Bi₂Te₃.", "With spin–orbit coupling a gap in r²SCAN+rVV10 is usually too narrow, so it needn't be nearer the real one than the gap without."], "structure": {"cell": {"a": 8.874, "b": 9.494, "c": 10.401, "alpha": 69.46, "beta": 69.43, "gamma": 78.55}, "sites": [["N", "2i", 0.1137, 0.1395, 0.2051], ["N", "2i", 0.2567, 0.2337, 0.7401], ["H", "2i", 0.0208, 0.6746, 0.888], ["H", "2i", 0.1097, 0.4191, 0.6636], ["H", "2i", 0.1582, 0.5108, 0.0894], ["H", "2i", 0.2568, 0.9672, 0.3038], ["H", "2i", 0.2866, 0.5034, 0.367], ["H", "2i", 0.2942, 0.6061, 0.6233], ["H", "2i", 0.3835, 0.7652, 0.2214], ["H", "2i", 0.4135, 0.5539, 0.1022], ["H", "2i", 0.4173, 0.062, 0.8149], ["H", "2i", 0.4318, 0.348, 0.3986], ["H", "2i", 0.4485, 0.1361, 0.2862], ["H", "2i", 0.4425, 0.6021, 0.8661], ["C", "2i", 0.0857, 0.2886, 0.1478], ["C", "2i", 0.1857, 0.3907, 0.1353], ["C", "2i", 0.2226, 0.3828, 0.6891], ["C", "2i", 0.242, 0.088, 0.2531], ["C", "2i", 0.3208, 0.338, 0.1837], ["C", "2i", 0.3267, 0.4864, 0.6659], ["C", "2i", 0.3476, 0.1828, 0.2437], ["C", "2i", 0.3956, 0.1834, 0.7718], ["C", "2i", 0.4106, 0.4585, 0.3237], ["C", "2i", 0.4325, 0.4421, 0.1757], ["C", "2i", 0.4731, 0.4354, 0.6957], ["C", "2i", 0.5055, 0.2798, 0.7516], ["Bi", "2i", 0.0721, 0.046, 0.7658], ["Br", "2i", 0.029, 0.7432, 0.4505], ["Br", "2i", 0.1912, 0.83, 0.0123], ["Br", "2i", 0.3086, 0.9058, 0.5939]], "relaxed_in": "r²SCAN+rVV10", "starting_structure": "a measured one from the Crystallography Open Database"}, "values": {"refractive_index_at_long_wavelengths": 1.92, "electronic_permittivity": 3.68, "refractive_index_at_589_nm": 2.0, "refractive_index_at_589_nm_by_polarisation": {"at 34° from c": 1.9, "at 37° from b": 1.97, "at 51° from a": 2.12}, "birefringence_at_long_wavelengths": 0.208, "birefringence_at_589_nm": 0.225, "abbe_number": 14, "onset_of_direct_absorption_at_1_per_μm_eV": 3.65, "onset_above_band_gap_eV": 0.02, "onset_of_direct_absorption_at_10_per_μm_eV": 3.65, "direct_absorption_at_589_nm_per_μm": 0, "efficiency_of_an_ideal_solar_cell_0.5_μm_thick_by_direct_absorption_percent": 0.7}, "ground_state": {"method": "r²SCAN+rVV10", "program": "dft", "energy_above_hull_meV_per_atom": 172, "magnetic_order": "none"}, "notes_on_the_results": {"notes": ["Every transition is moved up by 0.68 eV, which without the coupling would make the least direct gap 3.94 eV, as in HSE06. The coupling narrows r²SCAN's least direct gap by 0.30 eV, to 2.97 eV, which the shift makes 3.65 eV. It narrows r²SCAN's band gap by 0.31 eV, and the same change turns the 3.94 eV in HSE06 into 3.63 eV.", "All polarisations reach 1 per μm together, at 3.65 eV.", "Up to 11 eV, the mean ε₂, smoothed by 0.1 eV, has peaks of 2.4 at 3.8 eV, 5.6 at 5.8 eV and 4.9 at 6.4 eV.", "Without the coupling, by the same functional and shift, absorption would reach 1 per μm at 4.06 eV, which is 0.12 eV above its band gap of 3.94 eV; the spread between polarisations would be 0.60 eV; the index at 589 nm would be 1.96; the Abbe number would be 19.2; a film's efficiency would be 0.0%.", "HSE06's own gap with the coupling is 3.48 eV, where this spectrum takes 3.63."]}, "run_times": {"this_property": ["r²SCAN single point, 2 runs (60 atoms): 9 s (12 k-points) and 22 s (60 k-points) on 16 vCPUs (AMD EPYC).", "r²SCAN single point with band energies, 2 runs (60 atoms, 12 k-points): 18 s (bands at 24 k-points) and 32 s (bands at 70 k-points) on 16 vCPUs (AMD EPYC).", "HSE06 single point with band energies (60 atoms, 8 k-points, bands at 4 k-points): 31 s on 32 vCPUs (AMD EPYC).", "r²SCAN+SOC single point with band energies (60 atoms, 12 k-points, with a search for the band edges over many further k-points): 39 s on 16 vCPUs (AMD EPYC).", "r²SCAN+SOC single point with independent-particle optics (60 atoms, 12 k-points, 96-point k-mesh for the optics, 548 bands): 7.4 min on 16 vCPUs (AMD EPYC).", "r²SCAN single point with independent-particle optics, 2 runs (60 atoms, 274 bands): 76 s (12 k-points, 96-point k-mesh for the optics) and 95 s (36 k-points, k·p interpolation between the k-points) on 16 vCPUs (AMD EPYC).", "Together these used 3.5 vCPU-hours."]}}